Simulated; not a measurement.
{"fragment": "Al(CH3)2Cl2", "formula": "AlC2H6Cl2", "face": "Ni₂Al₃(10-11)", "about": "Part of a network of reactions for the thermal atomic layer deposition of Ni2Al3 on itself. The slab was cut from the crystal at rev-vdW-DF2's lattice (a = 4.023, c = 4.895 Å), and is 8.5 Å thick, with its lowest 56% of atoms held and Al outermost. In rev-vdW-DF2 it had the lowest surface energy of 27 endings of 9 low-index faces that aren't polar, each in its smallest cell, at chemical potentials midway between those of the film's equilibria with its two neighbouring solids. In rev-vdW-DF2's tests of this slab with Cl, CO and an adatom, a finer k-mesh than the energies' moved an energy of adsorption by up to 0.01 eV (0.9%), a wider cell (where the site was the same) by 0.01 eV (0.9%), and more held layers by 0.04 eV (2.9%), where the percentages are of those energies' mean size.", "method": "Plane-wave PAW DFT. rev-vdW-DF2 made the structures and vibrations, from starts that learned potentials proposed, and r²SCAN+rVV10, optB88-vdW and RPBE are single points on those structures. optB88-vdW is close kin to rev-vdW-DF2, so their agreement shows little, and RPBE has no dispersion, so it binds large fragments too weakly. A star marks what is adsorbed. Each fragment is alone in its cell on a clean face, where a film that grows is crowded and rough. Energies are electronic, with no zero-point energy unless they say so. The slab is Al60Ni30, with its lowest 50 atoms held, in a cell of 1.21 nm² by 27.5 Å, with a dipole correction. Its k-mesh is 2×2 shifted for structures and 3×3 for energies, which are extrapolated from a Gaussian smearing of 0.2 eV. Each energy had a search for lower electronic states. rev-vdW-DF2's also tested for a magnet, and the other methods have spin only where it found one. Free molecules and solids were relaxed in rev-vdW-DF2 too, in cells and meshes of their own, and each method has one cutoff for them and the slab. Atoms count as bonded within 1.22 times the sum of their covalent radii plus 0.1 Å, and hollows of different stacking aren't told apart. Wavenumbers are with the slab held still, so by the reduced mass the stretch of a bond to one of its atoms is too low, by up to about half where that atom is much the lighter.", "search": "The learned potential PET-MAD relaxed 112 starts, which were made by docking it at random sites. It then tried 96 changes to the lowest. Another learned potential relaxed 144 more starts. DFT relaxed 5 of the proposed structures.", "known_errors": ["Against 9 binding energies of H, O and small molecules on Ru, Rh and Ir, derived from measurements, the mean absolute error was 0.33 eV (29% of the mean size) in rev-vdW-DF2, 0.49 (43%) in r²SCAN+rVV10, 0.33 (29%) in optB88-vdW and 0.29 (25%) in RPBE. In rev-vdW-DF2, all of them were too strong. RPBE's error is mostly that of NH₃ and two alkanes, which it binds too weakly or not at all. In rev-vdW-DF2, 7 differences between them of over 0.2 eV (0.61 on average) were 25% off, and 100% had the right sign. So rev-vdW-DF2 missed our pass mark (0.2 eV and 25%, with differences under 50% off and 85% right in sign). Trends between faces are barely tested. No measured case had a halogen, a precursor or a large ligand, or was on Mo or a compound.", "In all 26 whole reactions that were checked against tabulated enthalpies (of metal halides, carbonyls and RuO₄), all four methods put the way from the gaseous precursor to the film too far uphill, by a mean 1.6 to 1.9 eV a molecule (47% to 57% of the mean size). Their spread doesn't show this error, and how it's shared among the steps is unknown.", "A random 75 early fragments were searched again, about three times as hard and from another seed. In rev-vdW-DF2 that found a state over 0.1 eV lower (3% of a mean formation energy) in 6 of them, by at most 0.8 eV. The larger ones among them had had about 50 to 65 starts on PET-MAD, where later ones have 112."], "first_starts_that_became_something_else_on_PET-MAD": {"Al(CH3)2Cl* + Cl*": 28, "Al(CH3)Cl2* + CH3*": 22, "Al(CH3)Cl* + CH3* + Cl*": 1}, "formation_energy_eV": {"reaction": "Al(solid) + 2 CH4(g) + 2 HCl(g) → Al(CH3)2Cl2* + 2 H2(g)", "rev-vdW-DF2": -3.31, "r²SCAN+rVV10": -3.47, "optB88-vdW": -3.71, "RPBE": -2.22, "range": "1.49 eV, 47% of their mean size (0.40 eV without RPBE)", "signs": "agree"}, "in_rev-vdW-DF2": {"bonded": "Cl to 1 Al (×2)", "bonds_to_the_slab_Å": {"Cl10–Al(s)": [2.41], "Cl11–Al(s)": [2.41]}, "own_bonds_Å": {"Al1–C2": 1.95, "Al1–C6": 1.96, "Al1–Cl10": 2.33, "Al1–Cl11": 2.33}, "bader_charge_e": -0.97, "bader_charges_e": {"Al1": 2.29, "C2": -0.71, "C6": -0.72, "Cl10": -0.89, "Cl11": -0.89}, "work_function_eV": {"clean": 3.87, "with_it": 4.02}, "largest_move_of_a_slab_atom_Å": 0.26, "wavenumbers_cm-1": "36 47 48 61 66 95 99 117 134 136 166 200 201 294 297 563 587 621 681 699 705 1186 1191 1385 1390 1403 1406 2912 2932 2978 2994 3003 3010", "poses_and_their_eV_above_it_on_the_structures_mesh": [["Cl to 1 Al (×2)", 0.0], ["Al to 4 Al; Cl to 1 Al (×2)", 0.04], ["Cl to 1 Al (×2)", 0.08]], "structure_Å": "Al1 0.00 0.00 3.69; C2 0.57 0.96 5.29; H3 -0.29 1.24 5.91; H4 1.23 0.33 5.91; H5 1.12 1.88 5.04; C6 -1.00 -1.68 3.64; H7 -1.17 -2.08 2.63; H8 -0.47 -2.45 4.22; H9 -1.99 -1.55 4.10; Cl10 -1.18 1.61 2.48; Cl11 1.98 -0.28 2.49; Al(s) -1.56 1.21 0.14; Al(s) 1.81 -0.80 0.14"}, "run_times": ["a search for a fragment's poses with the learned potential PET-MAD (101 atoms): 785 s on 16 vCPUs (Intel Xeon).", "relaxations with a learned potential, and not DFT (101 atoms): 19 s on one shared H100.", "rev-vdW-DF2 relaxation of a slab, 6 runs (90 to 101 atoms): 31 to 392 s each on 16 vCPUs (AMD EPYC, Intel Xeon).", "rev-vdW-DF2 single point on a slab, with a search for lower electronic states, 4 runs (90 to 101 atoms): 22 to 587 s each on 16 vCPUs (AMD EPYC, Intel Xeon).", "r²SCAN+rVV10 single point on a slab, with a search for lower electronic states, 2 runs (90 to 101 atoms): 163 to 209 s each on 16 vCPUs (AMD EPYC, Intel Xeon).", "optB88-vdW single point on a slab, with a search for lower electronic states, 2 runs (90 to 101 atoms): 123 to 149 s each on 16 vCPUs (Intel Xeon).", "RPBE single point on a slab, with a search for lower electronic states, 2 runs (90 to 101 atoms): 47 to 205 s each on 16 vCPUs (AMD EPYC, Intel Xeon).", "rev-vdW-DF2 force constants of an adsorbate by finite differences in the DFT code, 2 runs (101 atoms): 1,128 to 1,539 s each on 16 vCPUs (Intel Xeon)."]}